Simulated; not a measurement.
{"reaction": "Ni(dmamp)2 → Ni(dmamp) + dmamp", "what": "Loss of dmamp from bis(1-dimethylamino-2-methyl-2-propoxo)nickel as a radical, in the gas", "ligands": {"dmamp": "1-dimethylamino-2-methyl-2-propoxo"}, "about": "Each species is calculated as one uncharged molecule in vacuum, in its lowest form found, whatever its form in a real solid, liquid or vapour. Molecules are chosen to fill series, and some have never been made.", "series": ["Loss of dmamp from M(dmamp)2 as a radical, in the gas", "Loss of X from NiX2 as a radical, in the gas"], "method": {"program": "The DFT code, in Gaussian basis sets, with all electrons and scalar relativity (X2C).", "structures": "Shapes, conformers and spins were searched with the learned potential OrbMol-v2. The lowest few of each spin were then relaxed in PBE0-D3(BJ), which also gave the harmonic vibrations. That used x2c-TZVPPall on C and H, and the energies' basis on other atoms.", "energies": "Single points on those structures, each with a search for lower electronic states, in x2c-TZVPPall (quadruple zeta from K on) with added diffuse functions, and with no counterpoise correction. Open shells are unrestricted, and so is a singlet where that lowers it. Each species has the spin that is lowest in ωB97M-V, which is the main method. ωB97M(2) is a double hybrid. Its second-order term can fail badly for a partly filled d shell, above all in the first row.", "thermal_terms": "An ideal gas at 1 bar, of rigid rotors with PBE0-D3(BJ)'s unscaled harmonic vibrations. The entropy of modes under about 100 cm⁻¹ is damped by Grimme's formula. Only one conformer counts, so entropies and free energies of floppy molecules are rough. All the methods share these terms, and the spin–orbit shift.", "charges_and_bond_orders": "Intrinsic charges and spin populations come from the DFT code's own form of intrinsic atomic orbitals, and bond orders are Wiberg–Mayer indices in similar orbitals.", "spin_orbit_coupling": "Only degenerate radicals' first-order lowering is counted, from their PBE0 orbitals, or for a free atom from the DFT code's built-in PBE atom."}, "check_against_measurements": "This reaction counts as unchecked, as the check had too few cases like it. On 30 measured transition metals' bond enthalpies (nearly all to F, Cl or methyl, and none of them to Zr or Hf), ωB97M-V is off by a mean of 18 kJ/mol (4.8%), and passes the marks that were set beforehand.", "check_of_the_search": "Of 139 random reactions that were searched again, with 2.5 times the effort and other random starts, 0 of 263 species and 2 of 32 saddles came out over 4 kJ/mol lower. The largest fall in a barrier was 41 kJ/mol (13%). The reaction enthalpies moved by a mean of 0.1 kJ/mol (0.04%). That leaves out 1 whose repeat hadn't ended.", "doubts": ["Some of these results are doubtful; see the notes after them."], "products_less_reactants": {"enthalpy_at_298_K_kJ_per_mol": {"ωB97M-V": 442.2, "PBE0-D3(BJ)": 413.2, "r²SCAN-D4": 433.5, "ωB97M(2)": 476.9}, "agreement": "The 4 values agree on its sign. They span 64 kJ/mol, or 14% of ωB97M-V's.", "its_parts_kJ_per_mol": {"ωB97M-V electronic energy": 457.1, "spin–orbit shift": 0.0, "PBE0-D3(BJ) zero-point energy": -19.0, "heating to 298 K": 4.0}, "PBE0-D3(BJ)_entropy_at_298_K_J_per_mol_K": 254, "ωB97M-V_Gibbs_energy_at_1_bar_kJ_per_mol": {"298 K": 367, "500 K": 314, "700 K": 262}, "D3(BJ)_dispersion's_part_of_PBE0's_value_kJ_per_mol": 28.1}, "the_broken_bond_in_PBE0-D3(BJ)": {"ligand": "dmamp", "binds": "by 2 of its 2 possible donor atoms", "distances_Å": {"Ni–O": 1.832, "Ni–N": 1.949}, "sum_of_those_bonds'_orders": 0.81, "ligand's_intrinsic_charge_e": -0.47, "ligand's_Bader_charge_e": -0.5, "electronic_energy_to_part_the_unrelaxed_fragments_kJ_per_mol": 485, "their_relaxation_afterwards_kJ_per_mol": {"the rest": -15, "the ligand": -41}}, "ceilings_on_the_rate": {"method": "A rough ceiling, as no path was searched: the equilibrium constant, times the rate at which the two products would rejoin if every collision of hard spheres 5 Å across did so, and at most kT/h. A barrier to rejoining, a change of spin or the need to line up makes the real rate lower, perhaps by powers of ten. It's the forward rate alone, in the high-pressure limit, so a small molecule at a reactor's pressure can be far slower, and a surface far faster. The rates aren't checked against measurements, and an error of 10 kJ/mol changes one 8-fold at 300 °C. The methods share their entropies, whose error can be tenfold too, and isn't in the spread.", "200 °C": {"log10_of_the_rate_per_s": {"ωB97M-V": -25.8, "PBE0-D3(BJ)": -22.6, "r²SCAN-D4": -24.8, "ωB97M(2)": -29.6}, "spread_across_methods_in_powers_of_ten": 7.0, "in_ωB97M-V": {"set_by": "the products' parting", "ΔH_kJ_per_mol": 442, "log10_of_the_prefactor_of_exp(−ΔH/RT)_per_s": 23.0}}, "300 °C": {"log10_of_the_rate_per_s": {"ωB97M-V": -17.3, "PBE0-D3(BJ)": -14.6, "r²SCAN-D4": -16.5, "ωB97M(2)": -20.4}, "spread_across_methods_in_powers_of_ten": 5.8, "in_ωB97M-V": {"set_by": "the products' parting", "ΔH_kJ_per_mol": 441, "log10_of_the_prefactor_of_exp(−ΔH/RT)_per_s": 22.9}}, "400 °C": {"log10_of_the_rate_per_s": {"ωB97M-V": -11.3, "PBE0-D3(BJ)": -9.0, "r²SCAN-D4": -10.6, "ωB97M(2)": -14.0}, "spread_across_methods_in_powers_of_ten": 4.9, "in_ωB97M-V": {"set_by": "the products' parting", "ΔH_kJ_per_mol": 440, "log10_of_the_prefactor_of_exp(−ΔH/RT)_per_s": 22.8}}}, "species": [{"species": "Ni(dmamp)2", "name": "bis(1-dimethylamino-2-methyl-2-propoxo)nickel", "formula": "C12H28N2NiO2", "spin": "singlet", "spins_tried": ["singlet", "triplet"], "electronic_energies_of_other_low_spins_over_this_one_kJ_per_mol": {"triplet": {"ωB97M-V": 19.2, "PBE0-D3(BJ)": 8.6, "r²SCAN-D4": 24.3, "ωB97M(2)": 71.0}}, "starts_relaxed": {"by the learned potential": 66, "by DFT, until clearly higher": 4}, "in_PBE0-D3(BJ)": {"bonds_to_the_centre": [{"ligand": "dmamp", "count": 2, "binds": "by 2 of its 2 possible donor atoms", "distances_Å": {"Ni–O": 1.832, "Ni–N": 1.949}, "sum_of_those_bonds'_orders": 0.81, "ligand's_intrinsic_charge_e": -0.47}], "angles_degrees": {"N–Ni–N": [179], "N–Ni–O": [88, 92], "O–Ni–O": [178]}, "centre's_charge_e": {"intrinsic": 0.95, "Bader": 1.0}, "dipole_moment_D": 0.21, "highest_filled_level_eV": -5.3, "orbital_gap_eV": 5.03, "zero_point_energy_kJ_per_mol": 1057.6, "entropy_at_298_K_J_per_mol_K": 588, "strongest_harmonic_infrared_bands_[cm⁻¹,km/mol]": [[690, 108], [1238, 150], [3017, 191], [3032, 172], [3121, 184]], "atoms_Å": "Ni 0.000 0.000 0.000; O 1.296 1.284 -0.172; C 1.716 1.441 -1.487; C 2.318 2.831 -1.665; C 2.778 0.395 -1.840; C 0.465 1.338 -2.367; N -0.419 0.250 -1.887; C -0.217 -0.998 -2.632; C -1.831 0.629 -2.009; H 1.589 3.592 -1.383; H 3.186 2.934 -1.012; H 2.639 3.011 -2.695; H 3.672 0.585 -1.242; H 2.433 -0.609 -1.590; H 3.059 0.421 -2.896; H -0.087 2.271 -2.248; H 0.682 1.207 -3.434; H -0.519 -0.865 -3.678; H 0.829 -1.289 -2.605; H -0.817 -1.775 -2.165; H -2.440 -0.169 -1.588; H -2.010 1.544 -1.448; H -2.095 0.794 -3.061; O -1.333 -1.242 0.185; C -1.133 -2.077 1.278; C -0.186 -3.224 0.910; C -2.469 -2.667 1.718; C -0.592 -1.200 2.413; N 0.406 -0.236 1.892; C 0.282 1.062 2.565; C 1.783 -0.711 2.071; H -0.673 -3.858 0.166; H 0.077 -3.845 1.771; H 0.729 -2.842 0.456; H -2.364 -3.311 2.595; H -2.887 -3.260 0.904; H -3.172 -1.865 1.950; H -1.431 -0.616 2.793; H -0.169 -1.768 3.249; H 0.986 1.755 2.109; H 0.488 0.960 3.637; H -0.728 1.445 2.430; H 2.023 -0.777 3.139; H 1.904 -1.694 1.625; H 2.452 -0.009 1.578"}}, {"species": "Ni(dmamp)", "name": "(1-dimethylamino-2-methyl-2-propoxo)nickel", "formula": "C6H14NNiO", "spin": "doublet", "⟨S²⟩_in_ωB97M-V": 0.792, "spins_tried": ["doublet", "quartet"], "starts_relaxed": {"by the learned potential": 30, "by DFT, until clearly higher": 2}, "in_PBE0-D3(BJ)": {"bonds_to_the_centre": [{"ligand": "dmamp", "count": 1, "binds": "by 2 of its 2 possible donor atoms", "distances_Å": {"Ni–O": 1.835, "Ni–N": 1.994}, "sum_of_those_bonds'_orders": 0.82, "ligand's_intrinsic_charge_e": -0.57}], "angles_degrees": {"N–Ni–O": [96]}, "centre's_charge_e": {"intrinsic": 0.57, "Bader": 0.57}, "centre's_intrinsic_spin_population": 0.89, "dipole_moment_D": 4.86, "highest_filled_level_eV": -4.75, "orbital_gap_eV": 3.38, "zero_point_energy_kJ_per_mol": 524.6, "entropy_at_298_K_J_per_mol_K": 431, "strongest_harmonic_infrared_bands_[cm⁻¹,km/mol]": [[650, 46], [3004, 70], [3013, 78], [3037, 72], [3117, 78]], "atoms_Å": "Ni 0.000 0.000 0.000; O 0.192 1.327 -1.252; C 1.163 0.889 -2.140; C 1.901 2.096 -2.717; C 0.523 0.111 -3.295; C 2.233 0.055 -1.382; N 1.683 -0.968 -0.453; C 2.598 -1.162 0.673; C 1.488 -2.256 -1.122; H 2.337 2.687 -1.910; H 2.692 1.805 -3.414; H 1.186 2.726 -3.248; H 1.262 -0.340 -3.965; H -0.096 0.797 -3.875; H -0.141 -0.666 -2.914; H 2.785 0.763 -0.763; H 2.943 -0.423 -2.070; H 2.722 -0.225 1.212; H 2.188 -1.909 1.354; H 3.581 -1.509 0.327; H 2.448 -2.652 -1.478; H 1.053 -2.970 -0.422; H 0.819 -2.145 -1.969"}}, {"species": "dmamp", "name": "1-dimethylamino-2-methyl-2-propoxyl radical", "formula": "C6H14NO", "smiles": "CN(C)CC(C)(C)[O]", "spin": "doublet", "⟨S²⟩_in_ωB97M-V": 0.758}], "notes_on_the_results": {"doubts": ["In ωB97M-V the triplet of Ni(dmamp)2 is only 19 kJ/mol higher, which is too little to be sure of its spin.", "The DFT code warned of Ni(dmamp)2 in r²SCAN-D4 (unstable start), so that method's value is less sure."]}, "run_times": ["search over shapes, conformers and spins, with the learned potential OrbMol-v2, 3 runs (22 to 45 atoms): 70 to 785 s each on 4 vCPUs (AMD EPYC).", "PBE0-D3(BJ) relaxations and vibrations, in the DFT code (45 atoms): 7,834 s on 16 vCPUs (AMD EPYC).", "single points in four functionals, with PBE0's charges and bond orders, in the DFT code, 2 runs (45 atoms): 642 to 943 s each on 16 vCPUs (AMD EPYC).", "PBE0-D3(BJ) relaxations and vibrations, in the DFT code, 2 runs (22 to 23 atoms): 129 to 621 s each on 8 vCPUs (AMD EPYC).", "single points in four functionals, with PBE0's charges and bond orders, in the DFT code, 2 runs (22 to 23 atoms): 93 to 669 s each on 8 vCPUs (AMD EPYC).", "PBE0-D3(BJ) single points of the two unrelaxed fragments, in the DFT code (23 atoms): 26 s on 16 vCPUs (AMD EPYC)."]}